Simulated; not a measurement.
{"material": "amorphous Bi₅₂Ta₄₈ oxide", "family": "optical oxide films and glasses", "design": {"base": "Bi", "second": "Ta", "second_percent": 48, "third": null, "third_percent": 0, "fourth": null, "fourth_percent": 0}, "nominal_atomic_percent": {"Bi": 17.45, "O": 66.44, "Ta": 16.11}, "method": "The learned potential PET-MAD-S 1.6 cooled 6 melts of about 101 atoms (starting temperature 4200 to 4500 K) at 91 to 99 K/ps, with its pressure corrected to DFT's, to 45% of their starting temperature, and then to 300 K in a few ps. r²SCAN+rVV10 then relaxed each glass's atoms and volume at 0 K. Springs kept the hot anions from pairing. So fast a quench leaves more disorder than a real glass has, and the composition may really crystallise or unmix. VASP then calculated the cells in r²SCAN+rVV10 at one k-point, without spin. A cell counts as relaxed if no force is over 0.15 eV/Å. A learned potential proposes how the ions follow a strain or a field, and directions in which it slides are pinned. That can leave one cell's modulus a fifth too high. The moduli are Voigt's averages, an upper bound. Neighbours are counted within 1.32 times the cation's usual distance to its three nearest anions, and their means are over the cations. The mean bond length averages each kind of bond's median. The formation energy is from the elements' crystals and molecules, whose runs had their own cutoff and k-meshes, with no correction. The electrons' responses are plain r²SCAN's. ε∞ and the Born charges are from our DFT code, by perturbation theory on a 3×3×3 mesh, and the ions' part of κ from its r²SCAN+rVV10 forces at one k-point. For the charges and the ions' part, our DFT code first relaxed each cell's atoms and volume again, in r²SCAN+rVV10. ε∞, the other values and any relaxed structure shown are of the cells as VASP had relaxed them. The spectrum is VASP's, of independent electrons on a 2×2×2 mesh, with the empty bands raised by HSE06's shift. Tauc's line is fitted where α is 30,000 to 200,000 per cm, and no gap is given where it ends well below the cells' lowest transitions. The index is at 633 nm, from our DFT code's ε∞, with that spectrum's dispersion.", "check_against_measurements": {"summary": "Against measurements on dense films and bulk glasses of oxides and oxynitrides, this method's mean error, and its root-mean-square error in a change, were: density 1% low and 5% (45 cases); Young's modulus 18% low and 21% (29 cases); index 1% high and 3% (34 cases); dielectric constant κ 3% low and 37% (76 cases); Tauc gap 13% low and 23% (31 cases, and 1 with no value). Over amorphous materials of all sorts, they were 1% high and 2% for 50 bond lengths, and 1% high and 13% for 53 coordination numbers. No formation energy or thermal conductivity was compared. Those cases had ε∞, the Born charges and the forces from VASP, so the index and κ with our DFT code's haven't been compared with measurements.", "properties": {"density": {"bar": "met", "least_change_taken_as_resolved": "12%"}, "Young's modulus": {"bar": "missed, with an error in a change of 21% (23% among films), against a bar of 11% and 64% for predicting no change", "least_change_taken_as_resolved": "26%"}, "refractive index": {"bar": "missed, with an error in a change of 4.1% among films, against a bar of 3.5% and 19% for predicting no change", "least_change_taken_as_resolved": "7%"}, "dielectric constant κ": {"bar": "missed, with an error in a change of 37% (45% among films), against a bar of 15% and 90% for predicting no change", "least_change_taken_as_resolved": "57%"}, "Tauc gap": {"bar": "missed, with an error in a change of 23%, against a bar of 9% and 39% for predicting no change", "least_change_taken_as_resolved": "26%"}, "mean bond length": {"bar": "missed, with an error in a change of 2.7% among films, against a bar of 2% and 22% for predicting no change", "least_change_taken_as_resolved": "4%"}, "mean coordination number": {"bar": "missed, with an error in a change of 13% (15% among films), against a bar of 10% and 69% for predicting no change", "least_change_taken_as_resolved": "17%"}}}, "density_g_per_cm3": {"mean": 8.317, "standard_error": 0.058, "cells": 6}, "youngs_modulus_gpa": {"mean": 63.602, "standard_error": 1.78, "cells": 6}, "refractive_index": {"mean": 2.257, "standard_error": 0.009, "cells": 4}, "static_dielectric_constant": {"mean": 27.599, "standard_error": 0.953, "cells": 4}, "tauc_gap_ev": {"mean": 3.922, "standard_error": 0.021, "cells": 4}, "mean_coordination": {"mean": 5.706, "standard_error": 0.045, "cells": 6}, "mean_bond_length_angstrom": {"mean": 2.15, "standard_error": 0.008, "cells": 6}, "formation_energy_ev_per_atom": {"mean": -2.316, "standard_error": 0.008, "cells": 6}, "reuss_lower_bound_on_youngs_modulus_gpa": 50.036, "neighbours": {"Bi": {"O": {"number": 5.698, "median_distance_angstrom": 2.32}}, "O": {"Bi": {"number": 1.495, "median_distance_angstrom": 2.32}, "Ta": {"number": 1.386, "median_distance_angstrom": 1.967}}, "Ta": {"O": {"number": 5.714, "median_distance_angstrom": 1.967}}}, "spectrum": {"note": "Near and below the gap it includes the defect states that so fast a quench leaves.", "photon_energy_ev": [2.9, 3.4, 3.9, 4.4, 4.9, 5.4, 5.9, 6.4, 6.9], "epsilon_2": [0.0, 0.0, 0.033, 0.556, 1.953, 4.062, 5.938, 7.093, 7.194]}, "notes_on_the_results": {"remarks": ["HSE06's highest filled and lowest empty levels at Γ, which may be a defect's, lie 3.93, 3.84, 4.10, 3.93 eV apart in the cells. It puts the six levels on each side of the gap 0.81 eV further apart, on average, than r²SCAN does.", "Tauc's line is fitted to the cells' mean r²SCAN spectrum of independent electrons, raised by that much, where α is 30,000 to 200,000 cm⁻¹. α first reaches 10,000 cm⁻¹ at 4.10 eV and 100,000 cm⁻¹ at 4.70 eV.", "The cells' own indices are 2.252, 2.234, 2.274, 2.269, and those cells' mean density is 8.297 g/cm³."]}, "run_times": ["r²SCAN response to a field in our DFT code, 8 runs (101 to 102 atoms): 43 to 53 s each on one H100.", "r²SCAN+rVV10 relaxation in our DFT code, 4 runs (101 to 102 atoms): 209 to 287 s each on 8 vCPUs (AMD EPYC, Intel Xeon).", "r²SCAN+rVV10 force constants in our DFT code, along moves proposed by the learned potential PET-MAD-S 1.6, 4 runs (101 to 102 atoms): 141 to 328 s each on 8 vCPUs (AMD EPYC, Intel Xeon)."]}